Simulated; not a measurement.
{"formula": "CuGa3As2Se2", "space_group": "P-4m2", "property": "point defect", "of": {"defect": "Se vacancy"}, "method": {"name": "DD-RSH-CAM supercell at one k-point, with the atoms held where r²SCAN left them after a search in PBEsol, and corrected for its size", "program": "VASP 6.6.1, with our DFT code for the band gap and the permittivities, and pydefect 0.10.1 for the correction", "known_error": "Seven anion vacancies' levels were 0.2 eV from measured ones on average."}, "notes": ["Those differ slightly, which adds to the error of any difference between the runs, and can by itself fail a check.", "Charges from +2 to −2 were calculated, in a supercell of 64 atoms whose images lie 11.2 Å apart. There, at one mean-value k-point, away from Γ, VASP relaxed 13 defect structures with PBEsol, and then, with r²SCAN, the best at each charge that the defect held. A relaxation stops, often at its first step in the second functional, once it is predicted to gain under 4 meV more in the first or 8 meV in the second, and that gain is counted. One that runs out of steps may have up to 50 meV left. The size correction (after Kumagai and Oba) uses a static permittivity of 11.5 to 12.3 by axis, from our DFT code's perturbation theory with r²SCAN. That functional gives this crystal a direct gap of only 0.30 eV, so the permittivity is a rough one, from a coarse k-mesh that avoids the points of high symmetry.", "Only the nearest neighbours are listed, so longer bonds may be left out.", "The remaining notes are on the crystal's structure and ground state.", "r²SCAN puts Cu's and Ag's filled d levels too high, so such a compound's gap is typically 0.6 to 1.1 eV too narrow, and can close."], "caution": "Some of these results are doubtful; see the notes after them.", "structure": {"cell": {"a": 3.976, "c": 11.282}, "sites": [["Cu", "1a", 0, 0, 0], ["Ga", "1d", 0, 0, 0.5], ["Ga", "2f", 0.5, 0.5, 0.2484], ["As", "2g", 0, 0.5, 0.3737], ["Se", "2g", 0, 0.5, 0.8801]], "relaxed_in": "r²SCAN", "starting_structure": "a calculated one, made by putting other elements into a structure from the Materials Project or the Crystallography Open Database and relaxing it with the learned potential PET-OMat"}, "values": {"host_band_gap_eV": 1.29}, "ground_state": {"method": "r²SCAN", "program": "our DFT code", "energy_above_hull_meV_per_atom": 9, "magnetic_order": "none"}, "notes_on_the_results": {"notes": ["VASP then ran DD-RSH-CAM on five of the defect's structures and on the perfect cell, with the atoms held. Those are the states that were stable in r²SCAN or might become so, and the hybrid hasn't tested any other charge. The valence-band top is the perfect cell's highest level, moved by r²SCAN's step from its k-point to the true top, and the gap of 1.3 eV is DD-RSH-CAM's by our DFT code. DD-RSH-CAM's share of exact exchange falls from 100% at short range to 9% at long range, which is the inverse of the crystal's electronic permittivity, and is half way between at 0.4 Å. In our tests DD-RSH-CAM gives Cu₂O its measured gap, but makes those of CuCl, CuBr and CuI 0.5 to 0.8 eV too wide.", "As the Fermi level rises through the gap, the defect's charge goes from +2 to +1, then −1, then −2. (+2/+1) lies 0.62 eV above the valence-band top and 0.67 eV below the conduction-band bottom. (+1/−1) lies 0.67 eV above the valence-band top and 0.62 eV below the conduction-band bottom. It takes more than one electron at once (negative U), and there the charge 0 lies 0.15 eV higher. (−1/−2) lies 1.00 eV above the valence-band top and 0.29 eV below the conduction-band bottom.", "Counting from the valence-band top, the study from r²SCAN's energies, in HSE06's gap of 1.0 eV, has (+2/+1) at 0.29 eV; (+1/−2) unsettled at 0.38 eV. That puts (+2/+1) 0.68 eV below HSE06's conduction-band bottom. Not all of that study's levels are settled.", "At a charge of +2, its 2 nearest Cu (at first 2.40 Å away) move about 0.6 Å outwards, and its 2 nearest Ga (at first 2.46 Å away) move about 0.55 Å outwards. At a charge of +1, with one unpaired electron and 51% of the atoms' spin on one Ga, its 2 nearest Cu (at first 2.40 Å away) move about 0.55 Å outwards, and its 2 nearest Ga (at first 2.46 Å away) move by up to 0.5 Å outwards and 0.1 Å inwards. At a charge of −1, with one unpaired electron and 38% of the atoms' spin on two Ga, one Cu atom nearby moves 1.1 Å towards the site, and then has 1 Cu at 2.46 Å, 3 Se at 2.62 to 2.95 Å and 2 Ga at 2.68 Å, while one other Cu atom moves 1.1 Å towards the site. At a charge of −2, one Cu atom nearby moves 1.1 Å towards the site, and then has 1 Cu at 2.47 Å, 2 Ga at 2.58 to 2.62 Å and 3 Se at 2.60 to 2.96 Å, while one other Cu atom moves 1.1 Å towards the site.", "At a charge of 0, DD-RSH-CAM leaves a force of 1.0 eV/Å, net of any in the perfect cell, on an atom of a localised state that misses being stable by 0.15 eV, so that state might gain up to some tenths of an eV by relaxing.", "That near the conduction-band bottom, and at so high a charge, (−1/−2) may not lie in the gap at all, given the error of the correction for the cell's size."]}, "run_times": {"this_property": ["Our DFT code, r²SCAN DFPT permittivity and Born charges with their ground state (8 atoms, 200 k-points, 1,600-point k-mesh for the density and further k-points of its own for the field's response): 45 s on 16 vCPUs (AMD EPYC).", "Our DFT code, RPA@r²SCAN dielectric matrix at one q-point with its ground state (8 atoms, 4 k-points, 744 empty bands, 150 eV screening cutoff): 13 s on 16 vCPUs (AMD EPYC).", "Our DFT code, DD-RSH-CAM single point (8 atoms, 147 k-points): 80 s on 16 vCPUs (AMD EPYC).", "Our DFT code, DD-RSH-CAM's screened stand-in single point with band energies (8 atoms, 147 k-points, bands at 2 k-points): 1.8 min on 16 vCPUs (AMD EPYC).", "Our DFT code, r²SCAN single point (8 atoms, 50 k-points): 9 s on 4 vCPUs (AMD EPYC).", "Our DFT code, HSE06 single point with band energies, 2 runs (8 atoms, 147 k-points): 71 s (bands at 2 k-points) and 2.4 min (bands at 5 k-points) on 16 vCPUs (AMD EPYC).", "Our DFT code, HSE06 single point (8 atoms, 147 k-points): 47 s on 16 vCPUs (AMD EPYC).", "Our DFT code, r²SCAN single point with band energies (8 atoms, 150 k-points, bands at 4 k-points): 14 s on 4 vCPUs (AMD EPYC).", "Our DFT code, r²SCAN DFPT permittivity and Born charges with their ground state (8 atoms, 50 k-points): 4.5 min on 4 vCPUs (AMD EPYC).", "Our DFT code, r²SCAN DFPT Γ-point phonons with their ground state (8 atoms, 50 k-points): 24 min on 4 vCPUs (AMD EPYC).", "pydefect, finite-size charge corrections, 17 runs: 2 to 3 s each on 4 vCPUs (AMD EPYC), summing to 37 s.", "Its runs, timed or not, include those on the perfect crystal, and the semilocal search for the defect's structures."]}}